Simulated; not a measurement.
{"series": "Ru(PhEt)(chd)* + O* → Ru(cyclo[CH2CHCHCHCHCH])(PhEt)* + OH* (PhEt is ethylbenzene, C8H10) (chd is 1,3-cyclohexadiene, C6H8), on the clean faces of conductors", "what_changes": "the face", "about": "These values are gathered from the members' own records, and the series may have further members that aren't given here. A pair of members is compared in the methods that have both. The methods disagree on it if two put it in opposite orders, each by more than any stated margin, and it's otherwise too close to tell if one is within that margin. Signs are counted likewise. A percentage is null where the mean size is within the margin. Agreement between methods doesn't show that they're right.", "quantities": [{"quantity": "the reaction's energy, in eV", "methods_and_checks": ["Plane-wave PAW DFT. rev-vdW-DF2 made the structures and vibrations, from starts that learned potentials proposed, and r²SCAN+rVV10, optB88-vdW and RPBE are single points on those structures. optB88-vdW is close kin to rev-vdW-DF2, so their agreement shows little, and RPBE has no dispersion, so it binds large fragments too weakly. A star marks what is adsorbed. Each fragment is alone in its cell on a clean face, where a film that grows is crowded and rough. Energies are electronic, with no zero-point energy unless they say so. Against 9 binding energies of H, O and small molecules on Ru, Rh and Ir, derived from measurements, the mean absolute error was 0.33 eV (29% of the mean size) in rev-vdW-DF2, 0.49 (43%) in r²SCAN+rVV10, 0.33 (29%) in optB88-vdW and 0.29 (25%) in RPBE. In rev-vdW-DF2, all of them were too strong. RPBE's error is mostly that of NH₃ and two alkanes, which it binds too weakly or not at all. In rev-vdW-DF2, 7 differences between them of over 0.2 eV (0.61 on average) were 25% off, and 100% had the right sign. So rev-vdW-DF2 missed our pass mark (0.2 eV and 25%, with differences under 50% off and 85% right in sign). Trends between faces are barely tested. No measured case had a halogen, a precursor or a large ligand, or was on Mo or a compound. In all 26 whole reactions that were checked against tabulated enthalpies (of metal halides, carbonyls and RuO₄), all four methods put the way from the gaseous precursor to the film too far uphill, by a mean 1.6 to 1.9 eV a molecule (47% to 57% of the mean size). Their spread doesn't show this error, and how it's shared among the steps is unknown."], "members": [{"member": "Ru(0001)", "note": "Ru(PhEt)(chd)* is taken as it lands from the gas, with no full bond from its Ru to the slab. A form with one may be much lower, and may be the one in which it lands on another face. Ru(cyclo[CH2CHCHCHCHCH])(PhEt)* has a ring that lies on the slab, and holds its Ru by only one carbon, so it's well on the way to splitting.", "r²SCAN+rVV10": -1.69, "optB88-vdW": -1.26, "RPBE": -0.2}, {"member": "Ru(10-11)", "note": "Ru(PhEt)(chd)* is taken as it lands from the gas, with no full bond from its Ru to the slab. A form with one may be much lower, and may be the one in which it lands on another face. Ru(cyclo[CH2CHCHCHCHCH])(PhEt)* has a ring that lies on the slab, and holds its Ru by only one carbon, so it's well on the way to splitting.", "rev-vdW-DF2": -2.86, "r²SCAN+rVV10": -3.19, "optB88-vdW": -2.71, "RPBE": -1.56}, {"member": "Ru(10-15)", "note": "Ru(PhEt)(chd)* is 0.23 eV higher in rev-vdW-DF2 in the lowest pose found with no bond past the usual limit. Ru(PhEt)(chd)* has a ring that lies on the slab, and holds its Ru by only one carbon, so it's well on the way to splitting. Ru(cyclo[CH2CHCHCHCHCH])(PhEt)* has a ring that lies on the slab, and holds its Ru by only one carbon, so it's well on the way to splitting.", "rev-vdW-DF2": -0.05, "r²SCAN+rVV10": -0.09, "optB88-vdW": 0.05, "RPBE": 0.37}]}, {"quantity": "the barrier, as the rise from the reactants to the highest of them, the top and the products, in eV", "methods_and_checks": ["Plane-wave PAW DFT. rev-vdW-DF2 made the structures and vibrations, from starts that learned potentials proposed, and r²SCAN+rVV10, optB88-vdW and RPBE are single points on those structures. optB88-vdW is close kin to rev-vdW-DF2, so their agreement shows little, and RPBE has no dispersion, so it binds large fragments too weakly. A star marks what is adsorbed. Each fragment is alone in its cell on a clean face, where a film that grows is crowded and rough. Energies are electronic, with no zero-point energy unless they say so. Against 15 barriers of small molecules on Ru, Rh, Ir and NiAl, derived from measurements (three are those of functionals that match molecular beams, one of them RPBE), the mean absolute error was 0.41 eV (46% of the mean size) in rev-vdW-DF2, 0.50 (55%) in r²SCAN+rVV10, 0.35 (39%) in optB88-vdW and 0.16 (18%) in RPBE. On average rev-vdW-DF2 put the 7 from the gas 0.56 eV (77%) too low, the 5 splittings on the surface 0.29 eV (31%) too low and the 3 recombinations 0.28 eV (22%) too high. In rev-vdW-DF2, 29 differences between them of over 0.2 eV (0.87 on average) were 58% off, and 86% had the right sign. So rev-vdW-DF2 missed our pass mark (0.2 eV and 25%, with differences under 50% off and 85% right in sign). RPBE met it. Trends between faces are barely tested. No measured case had a halogen, a precursor or a large ligand, or was on Mo or a silicide. In all 26 whole reactions that were checked against tabulated enthalpies (of metal halides, carbonyls and RuO₄), all four methods put the way from the gaseous precursor to the film too far uphill, by a mean 1.6 to 1.9 eV a molecule (47% to 57% of the mean size). Their spread doesn't show this error, and how it's shared among the steps is unknown."], "members": [{"member": "Ru(0001)", "note": "Ru(PhEt)(chd)* is taken as it lands from the gas, with no full bond from its Ru to the slab. A form with one may be much lower, and may be the one in which it lands on another face. Ru(cyclo[CH2CHCHCHCHCH])(PhEt)* has a ring that lies on the slab, and holds its Ru by only one carbon, so it's well on the way to splitting.", "rev-vdW-DF2": 2.03, "r²SCAN+rVV10": 2.18, "optB88-vdW": 1.97, "RPBE": 1.93}, {"member": "Ru(10-11)", "note": "Ru(PhEt)(chd)* is taken as it lands from the gas, with no full bond from its Ru to the slab. A form with one may be much lower, and may be the one in which it lands on another face. Ru(cyclo[CH2CHCHCHCHCH])(PhEt)* has a ring that lies on the slab, and holds its Ru by only one carbon, so it's well on the way to splitting. ", "r²SCAN+rVV10": 2.17, "optB88-vdW": 2.11, "RPBE": 2.23}, {"member": "Ru(10-15)", "note": "Ru(PhEt)(chd)* is 0.23 eV higher in rev-vdW-DF2 in the lowest pose found with no bond past the usual limit. Ru(PhEt)(chd)* has a ring that lies on the slab, and holds its Ru by only one carbon, so it's well on the way to splitting. Ru(cyclo[CH2CHCHCHCHCH])(PhEt)* has a ring that lies on the slab, and holds its Ru by only one carbon, so it's well on the way to splitting. ", "r²SCAN+rVV10": 1.54, "optB88-vdW": 1.62, "RPBE": 1.84}]}]}